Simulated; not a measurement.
{"formula": "K4NiAs2", "space_group": "R-3m", "property": "effective masses", "method": {"name": "r²SCAN+rVV10 without spin–orbit coupling or phonons, as the bare bands' conductivity masses, averaged over each edge's carriers at 300 K", "program": "The DFT code and BoltzTraP2 26.3.1", "known_error": "We have no test on magnets or on bands as narrow as its holes', whose masses depend strongly on the functional, and whose real carriers often hop as small polarons."}, "notes": ["A carrier's mass is the harmonic mean over directions.", "The distance to the next band is the least at one k-point, among the states within 0.1 eV of the edge.", "The masses are averaged over magnetic domains.", "The moments are held in their order, which a real crystal may have lost at 300 K. Another order, even of nearly the same energy, can halve or double a heavy mass.", "The remaining notes are on the crystal's structure and ground state.", "Without a U, the gap in r²SCAN+rVV10 of a compound with moments on an open d shell can be several times too narrow.", "r²SCAN+rVV10 can choose the wrong magnetic order, or give one to a crystal that really has none."], "caution": "Some of these results are doubtful; see the notes after them.", "structure": {"cell": {"a": 5.592, "c": 26.607}, "sites": [["K", "6c", 0, 0, 0.2094], ["K", "6c", 0, 0, 0.3725], ["Ni", "3a", 0, 0, 0], ["As", "6c", 0, 0, 0.083]], "relaxed_in": "r²SCAN+rVV10", "starting_structure": "a calculated one from the Alexandria database"}, "values": {"electron_mass_mₑ": 2.6, "electron_masses_by_direction_mₑ": {"in the ab plane": 2.5, "along c": 2.9}, "electron_density_of_states_mass_mₑ": 2.8, "effective_density_of_conduction_states_at_300_K_per_cm3": 1.2e+20, "distance_to_the_next_conduction_band_of_its_spin_eV": 0.16, "hole_mass_mₑ": 3.2, "hole_masses_by_direction_mₑ": {"in the ab plane": 2.3, "along c": 13}, "hole_density_of_states_mass_mₑ": 5.4, "effective_density_of_valence_states_at_300_K_per_cm3": 3.1e+20, "distance_to_the_next_valence_band_of_its_spin_eV": 0.14}, "ground_state": {"method": "r²SCAN+rVV10", "program": "dft", "energy_above_hull_meV_per_atom": 33, "magnetic_order": "antiferromagnetic"}, "notes_on_the_results": {"notes": ["The gap of these bands, 0.78 eV, is well under HSE06's, 1.66, but HSE06 can overstate the gaps of such compounds, so either may be the nearer.", "The magnetic cell is twice as large as the crystal's primitive cell. That folds the bands, so the next band can be the same one, brought from another wavevector.", "The remaining notes are on the crystal's structure and ground state.", "A non-collinear magnetic order, of which none was calculated, is likely to be lower."]}, "run_times": {"this_property": ["r²SCAN+rVV10 single point with band energies, 6 runs (14 atoms, 80 k-points, spin-polarised): from 24 s (bands at 39 k-points) to 1.9 min (bands at 320 k-points) on 16 vCPUs (Intel Xeon), summing to 7.1 min.", "BoltzTraP2, band interpolation and Boltzmann transport (14 atoms, 10 bands, 528 irreducible k-points): 5 s on 4 vCPUs (Intel Xeon).", "Together these used 1.9 vCPU-hours."]}}